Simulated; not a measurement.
{"formula": "Sr2CuZn3Sn4", "space_group": "P-4m2", "property": "Mössbauer parameters", "of": {"nucleus": "119Sn"}, "method": {"name": "r²SCAN", "program": "dft", "known_error": "In our tests its isomer shifts missed 27 measured ones by 0.12 mm/s on average, and its splittings were typically a quarter off, and too large for tin(II)."}, "notes": ["The parameters are for atoms at rest. Velocities are for the γ ray of 23.87 keV. The splitting has the sign of eQVzz, for the excited level's tabulated quadrupole moment Q of −132 mb (Stone, IAEA, INDC(NDS)-0833, 2021). A site's number counts its element's sites in the structure's order.", "The isomer shift is against CaSnO₃ or SnO₂, from the density at the nucleus by a straight line that is fitted to the measured shifts of 27 sites. How well it ranks similar crystals hasn't been tested.", "Spin–orbit coupling is left out, which can move the gradients at and beside Sn. In our tests it moved some heavy elements' by next to nothing, and Bi's in Bi₂Se₃ by over half."], "values": {"sites": {"Sn1": {"isomer_shift_mm_per_s": 2.27, "quadrupole_splitting_mm_per_s": 1.36, "Vzz_1e21_V_per_m2": -16.4, "asymmetry": 0, "Vzz_axis": "along c"}, "Sn2": {"isomer_shift_mm_per_s": 2.28, "quadrupole_splitting_mm_per_s": 1.46, "Vzz_1e21_V_per_m2": -17.6, "asymmetry": 0, "Vzz_axis": "along c"}, "Sn3": {"isomer_shift_mm_per_s": 1.77, "quadrupole_splitting_mm_per_s": 0.18, "Vzz_1e21_V_per_m2": -2.08, "asymmetry": 0.31, "Vzz_axis": "at right angles to c"}}, "mean_isomer_shift_mm_per_s": 2.02}, "structure": {"cell": {"a": 4.587, "c": 11.3}, "sites": [["Sr", "2g", 0, 0.5, 0.2375], ["Cu", "1a", 0, 0, 0], ["Zn", "1b", 0.5, 0.5, 0], ["Zn", "2g", 0, 0.5, 0.6427], ["Sn", "1c", 0.5, 0.5, 0.5], ["Sn", "1d", 0, 0, 0.5], ["Sn", "2g", 0, 0.5, 0.8745]], "relaxed_in": "r²SCAN", "starting_structure": "a calculated one from the Alexandria database"}, "ground_state": {"method": "r²SCAN", "program": "dft", "energy_above_hull_meV_per_atom": 28, "magnetic_order": "none"}, "notes_on_the_results": {"notes": ["By Löwdin's projections, Sn1's valence shell holds 1.58 s and 3.10 p electrons, of which the p orbital along the axis of Vzz holds 1.25 electrons, and the two across it 0.93 each on average; Sn2's valence shell holds 1.59 s and 3.09 p electrons, of which the p orbital along the axis of Vzz holds 1.26 electrons, and the two across it 0.92 each on average; Sn3's valence shell holds 1.47 s and 3.57 p electrons, of which the p orbital along the axis of Vzz holds 1.18 electrons, and the two across it 1.20 each on average. These counts move charge from anions to cations, so they compare only between sites with like neighbours, and to about 0.03 electron. In our tests such counts followed large changes of a gradient, but not always those of about 10%. In a few test crystals an s electron was worth about +3.6 mm/s of shift, and a p electron −0.4."]}, "run_times": {"this_property": ["r²SCAN single point with electric field gradients, 2 runs (10 atoms): 27 s (784 k-points) and 31 s (1,620 k-points) on 16 vCPUs (AMD EPYC).", "r²SCAN single point (10 atoms, 384 k-points): 34 s on 4 vCPUs (AMD EPYC).", "Together these used 18 vCPU-minutes."]}}